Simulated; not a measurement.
{"formula": "NaYTe4O10", "space_group": "P4_2/nbc", "property": "relaxed structure and ground state", "method": {"name": "MS2", "program": "VASP 6.6.1", "in_general": "The crystal is relaxed with density functional theory in VASP, a plane-wave PAW code, using MS2, a meta-GGA functional, with spin. DFT starts from a learned potential's guess (PET-MAD or PET-OMat) where that lies near the starting structure, and from the starting structure too where the guess goes far. A few collinear magnetic orders are tried wherever a moment survives, and the relaxation keeps the starting symmetry unless such an order lowers it. All this is at 0 K, for perfectly ordered crystals, without zero-point energy, spin–orbit coupling, a Hubbard U or long-range dispersion forces. VASP gives the energies, forces and stresses, and our own optimiser moves the atoms and the cell, with the stress corrected for the finite cutoff. In our tests, runs on one structure settled in states up to 0.17 eV per atom apart, and volumes were up to 8% too small."}, "values": {"volume_Å3_per_atom": 16.86, "density_g_per_cm3": 4.82, "formation_energy_eV_per_atom": -1.662, "band_gap_eV": 3.44, "least_direct_gap_eV": 3.46, "magnetic_order": "none"}, "structure": {"origin_choice": 2, "cell": {"a": 9, "c": 13.322}, "sites": [["Na", "4c", 0.25, 0.25, 0.25], ["Y", "4a", 0.25, 0.25, 0], ["Te", "16k", 0.0332, 0.5585, 0.1196], ["O", "8j", 0.5467, 0.5467, 0.25], ["O", "16k", 0.0277, 0.1248, 0.9489], ["O", "16k", 0.0937, 0.171, 0.3717]], "relaxed_in": "MS2", "starting_structure": "a measured one from the Crystallography Open Database", "before_relaxation": {"space_group": "P4_2/nbc", "origin_choice": 2, "cell": {"a": 8.934, "c": 13.485}, "sites": [["Na", "4c", 0.25, 0.25, 0.25], ["Y", "4a", 0.25, 0.25, 0], ["Te", "16k", 0.0348, 0.5557, 0.1218], ["O", "8j", 0.5466, 0.5466, 0.25], ["O", "16k", 0.03, 0.1254, 0.9464], ["O", "16k", 0.0924, 0.1694, 0.3716]]}}, "measured": ["Measured at 298 K: a = 8.934 Å and c = 13.485 Å (Kim et al., Inorganic Chemistry, 2014; COD 4341953). The relaxed volume is 0.3% larger. In the measured cell, the relaxed fractional coordinates put every atom within 0.05 Å of its measured place."], "notes_on_the_results": {"notes": ["Relaxed NaYTe₄O₁₀: space group P4_2/nbc, 64 atoms in the primitive cell, 16.86 Å³ per atom, 4.82 g/cm³", "Neighbours: Na has 6 O (4 at 2.26 and 2 at 2.59 Å). Y has 8 O (4 at 2.33 and 4 at 2.39 Å). Te has 4 O (3 at 1.87 to 1.98 and 1 at 2.41 Å) [TeO₃ trigonal pyramid]. O1 has 2 Te at 1.98 Å (135° apart) and 1 Na at 2.59 Å. O2 has 2 Te at 1.89 and 2.41 Å and 1 Y at 2.39 Å. O3 has 1 Te at 1.87 Å, 1 Na at 2.26 Å and 1 Y at 2.33 Å. The shortest Na–Y distance is 3.33 Å.", "Formation energy: −1.662 eV per atom, from bcc Na (space group Im-3m), hcp Y (space group P6_3/mmc, ferromagnetic in MS2, unlike the real metal), trigonal Te (space group P3_121) and O₂ molecules.", "Magnetism: no moments survive from a start with parallel spins.", "Band gap (MS2): 3.44 eV, indirect, from a point near k = (0, 0, 0.33) to Γ. At their nearest, the two edges' k-points lie 0.16 Å⁻¹ apart. The least direct gap is 3.46 eV, at Γ. Here k is in the reciprocal axes of the conventional cell."]}, "run_times": {"this_calculation": ["The learned potential PET-MAD, first guess at the structure, which DFT may not use (64 atoms): 19 s on 4 vCPUs (AMD EPYC).", "VASP, MS2 single point, 2 runs (64 atoms): 18 min (4 k-points, spin-polarised, light settings) and 29 min (36 k-points) on 16 vCPUs (AMD EPYC).", "The learned potential PET-OMat, finite-difference Hessian to precondition DFT's relaxation (64 atoms): 13 s on 4 vCPUs (AMD EPYC).", "VASP, MS2 relaxation (64 atoms, 4 k-points, 3 steps): 28 min on 16 vCPUs (AMD EPYC).", "VASP, MS2 single point with band energies (64 atoms, 8 k-points, bands at 27 k-points): 41 min on 16 vCPUs (AMD EPYC).", "Together these used 31 vCPU-hours."]}}